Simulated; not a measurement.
{"formula": "VFeIrGa", "space_group": "F-43m", "property": "optical response and colour of a metal", "method": {"name": "r²SCAN", "program": "dft", "known_error": "In our tests on 21 metals, its reflectance near 633 nm missed the measured one by 4 percentage points in the median, but by 19 to 28 in copper, TiN and AuAl₂, and in an earlier test by 38 in VN."}, "notes": ["The spectrum is that of independent particles, without local fields or spin–orbit coupling. The free electrons' damping isn't calculated, but taken as 0.1 eV. The transitions between bands are smeared by 0.1 eV, and their lifetimes, which would smooth peaks and dips, are left out.", "A reflectance is a flat surface's at normal incidence, and the colour is that of its mirror reflection in daylight. They and ε are means over polarisations. The film is free-standing and has that mean ε, and the sunlight is AM1.5G. The sphere is far smaller than the wavelength, and a value for a range is a mean over photon energy. The dip is the lowest clear local minimum from 390 to 750 nm, and its place is only rough.", "These are the figures of the magnetic order that is given, and can change much with that order. The plasma energy and colour can be far off if the moments are false. Its magnetic order, with its orbitals, has less symmetry than the structure, and so adds to any difference between polarisations. Domains, or warmth, would average that part out.", "The lowest plasmon is taken as the first energy at which ε₁ rises through zero with an ε₂ under 2, or under 5 if that zero is sharp. The strongest peak of energy loss can lie far higher. Over 8 eV ε₁ often grazes zero, so the plasmon can be many eV wide, and another zero could have counted. Its energy hasn't been tested against measurement.", "The remaining notes are on the crystal's structure and ground state.", "r²SCAN puts the magnetic metals Cr, Fe and Co too low in energy beside many of their compounds, so one that has been made can seem unstable, most of all where that element is among its competing phases.", "r²SCAN can give a metal moments that are too large, or that the real one lacks, and can choose the wrong order."], "caution": "The crystal's structure or ground state is in some doubt; see the notes after the results.", "structure": {"cell": {"a": 5.95}, "sites": [["V", "4a", 0, 0, 0], ["Fe", "4c", 0.25, 0.25, 0.25], ["Ir", "4d", 0.75, 0.75, 0.75], ["Ga", "4b", 0.5, 0.5, 0.5]], "relaxed_in": "r²SCAN", "starting_structure": "a calculated one from the Open Quantum Materials Database"}, "values": {"unscreened_plasma_energy_of_free_electrons_eV": 2.63, "lowest_plasmon_eV": 20.1, "interband_onset_eV": null, "reflectance_percent": {"450 nm": 55, "550 nm": 51, "633 nm": 57, "650 nm": 57}, "permittivity_at_633_nm": {"ε1": 4.3, "ε2": 29}, "dip_in_reflectance": {"wavelength_nm": 540, "reflectance_percent": 51}, "interband_ε2": {"0.5 eV": 52, "0.75 eV": 46, "1 eV": 39, "1.25 eV": 37, "1.5 eV": 31, "2 eV": 27, "3 eV": 19, "5 eV": 12}, "colour_CIELAB": {"L*": 78, "a*": 4, "b*": -1, "C*": 4}, "sunlight_absorbed_by_an_opaque_piece_percent": 43, "daylight_through_a_10_nm_film_percent": 19, "width_of_hyperbolic_range_eV": null, "absorption_of_a_small_sphere_in_water_um2_per_um3": {"400 to 700 nm": 11, "700 to 1350 nm": 3.7}, "mean_interband_ε2_from_800_to_2500_nm": 40}, "ground_state": {"method": "r²SCAN", "program": "dft", "energy_above_hull_meV_per_atom": 14, "magnetic_order": "antiferromagnetic"}, "notes_on_the_results": {"notes": ["The free electrons' plasma energy is 2.63 eV (2.7 along b, 2.7 along a and 2.5 along c). The mean ε₁ first rises through zero at 0.32 eV, but with an ε₂ of 71 that is too damped to count as a plasmon. The lowest zero that is sharp, or has little loss, is the plasmon at 20.10 eV.", "The mean ε₂ of the transitions between bands is already over 1 at 0.3 eV, the lowest energy that is looked at, so no onset is given. A clear window, in which it stays under 1 just above the plasmon, is looked for only where the plasmon lies under 5 eV.", "The absorption of a small sphere of it in water has no strong, clear peak between 0.5 and 5 eV, but rises to 44 μm² per μm³ by 5 eV. The sphere's plasmon needs ε₁ near −3.5 and a small ε₂.", "From 3.02 eV to 3.51 eV, ε₁ is negative for one polarisation and positive for another, and that is the widest of several such stretches. But to count as hyperbolic it has to be larger in size than ε₂ in both, and no such range is 0.05 eV wide. Within that stretch it comes nearest at 3.28 eV, where ε is −1.1 + 17i along c and 1.1 + 17i along b.", "The order of its spins splits polarisations that the structure makes alike, so its contrast between polarisations and any hyperbolic range may owe something to that order, and aren't given as values.", "The remaining notes are on the crystal's structure and ground state.", "In its magnetic order, a distortion strains the crystal by up to 2.2%, which is averaged out in the structure that is given."]}, "run_times": {"this_property": ["r²SCAN single point with independent-particle optics (8 atoms, 810 k-points, 405-point k-mesh for the optics, 124 bands, k·p interpolation between the k-points, spin-polarised): 2.9 min on 4 vCPUs (Intel Xeon)."]}}